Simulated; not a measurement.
{"material": "WB on c-BN(110)", "family": "contacts to nitride semiconductors", "design": {"semiconductor": "c-BN", "face": "(110)", "contact": "WB"}, "name": "WB on c-BN(110)", "semiconductor": "c-BN", "semiconductor_face": "(110)", "contact": "WB", "contact_structure": "relaxed from COD 9008954", "contact_space_group": "I4_1/amd", "spin": "none, so any magnetic order is left out", "terminating_element": null, "segregated_element": null, "method": "Periodic cells of alternating semiconductor and contact, each with two interfaces and its own orientation of the contact, which takes the strain. The learned potential PET-MAD chose each cell's endings and arrangement. Our DFT code then relaxed all but the semiconductor's middle in r²SCAN (PAW, 480 eV). A barrier joins r²SCAN's Fermi level to the bulk's HSE06 band edges through the electrostatic potential in that middle, with spin–orbit coupling in the valence edge. It and the interface energy are means of the cell's two interfaces. The interface energy is against the bulk semiconductor and the strained contact, whose strain energy is the learned potential's, at the chemical potentials given, which are in the middle of any range that is left free, and against the pure element for any added atoms. That with no reservoir has each cell at the potentials that favour it least, of those that the two crystals allow. A relaxation has settled once its forces are under 0.12 eV/Å and the next step promises under 0.03 eV, or once they are under 0.35 eV/Å and two steps have gained under 0.03 eV.", "check_against_measurements": {"summary": "This method failed its comparison with measurements on such contacts. Against published electron barriers of 13 contacts on GaN and AlN, it was 1.16 eV off (root mean square), though studies of n-type and p-type layers differ by more than that among themselves. Within one study, the difference between two contacts was 1.00 eV off, which is worse than the 0.42 eV of predicting none. AlGaN₂, BN, most compounds and interface energies are unchecked. That comparison came before the search was made to favour stoichiometric faces, and a rerun of most of its cases was still worse than predicting none. The calculated gaps of GaN and AlN are 3.15 and 5.61 eV, against a measured 3.43 (Liu et al., MRS Proceedings) and 6.02 (Physical Review B 82, 075208, 2010). So these values are this method's, and aren't known to be a real contact's.", "properties": {}}, "notes": ["every interface is clean and at 0 K; the search lets the outer 3 to 4 Å of each crystal mix, which for a reactive metal can take up most or all of the contact, as that may be only 11 Å thick", "the search is short and can miss the lowest arrangement, and the barriers have no image lowering or band bending", "the k-mesh is shifted to leave out the zone's centre, so states at a band's very edge aren't sampled; a negative barrier means that the Fermi level lies in the band, and its size is rough", "VASP supplied the band edges' small steps from the k-mesh to the true extrema, and the spin–orbit shift", "in choosing the cells, any more or less N than a stoichiometric face has was priced at whichever end of the semiconductor's range of chemical potentials favours it least"], "electron_barrier_eV": 3.09, "hole_barrier_eV": 2.7, "hse06_band_gap_eV": 5.78, "interface_energy_J_per_m2": 4.2, "interface_energy_with_no_reservoir_J_per_m2": 4.23, "values_are": "means over the cells", "cells_without_a_result": 0, "barrier_standard_error_eV": 0.19, "barrier_standard_error_is": "from the 0.27 eV by which such a contact's cells usually scatter", "chemical_potentials_against_the_elements_eV": {"B": -0.38, "N": -2.26, "W": -0.38}, "cells": [{"contact_face": "(001)", "contact_strains_percent": [0.0, -5.7], "area_angstrom2": 55.4, "formula": "B132N96W35", "electron_barrier_eV": 3.09, "hole_barrier_eV": 2.69, "interface_energy_J_per_m2": 4.25, "rough_electron_barriers_at_the_semiconductors_upper_and_lower_faces_from_the_field_in_its_middle_eV": [3.36, 2.82], "k_mesh": [4, 4, 1], "largest_force_eV_per_angstrom": 0.177, "relaxation_settled": true, "thickest_mixed_layer_angstrom": 0.0, "contact_atoms": 71, "contact_atoms_over_3.6_angstrom_from_the_semiconductors": 47, "structure_from_the_learned_potential": {"lattice_angstrom": [[5.11, 3.613, 0.0], [-5.11, 7.227, 0.0], [2.576, -2.734, 34.243]], "species": ["W", "W", "W", "W", "W", "W", "B", "B", "B", "B", "B", "B", "B", "B", "B", "B", "B", "B", "W", "W", "W", "W", "W", "N", "B", "N", "N", "B", "N", "N", "N", "B", "B", "B", "B", "B", "N", "N", "B", "N", "N", "N", "B", "N", "B", "B", "B", "N", "B", "B", "N", "N", "N", "N", "N", "B", "B", "B", "B", "B", "B", "N", "B", "B", "B", "B", "N", "N", "N", "N", "N", "B", "N", "B", "N", "N", "N", "N", "N", "B", "B", "B", "B", "N", "N", "N", "N", "N", "N", "B", "B", "B", "B", "B", "B", "N", "N", "N", "N", "N", "N", "B", "B", "B", "B", "B", "B", "N", "N", "N", "N", "N", "N", "B", "B", "B", "B", "B", "B", "N", "N", "N", "N", "N", "N", "B", "B", "B", "B", "B", "B", "N", "N", "N", "N", "N", "N", "B", "B", "B", "B", "B", "B", "N", "N", "N", "N", "N", "N", "B", "B", "B", "B", "B", "B", "N", "N", "N", "N", "B", "B", "B", "N", "B", "N", "B", "B", "B", "N", "N", "N", "N", "N", "B", "B", "B", "N", "B", "B", "B", "B", "N", "N", "B", "B", "N", "B", "B", "N", "N", "N", "B", "N", "N", "B", "B", "N", "B", "N", "N", "B", "N", "B", "B", "B", "B", "N", "B", "N", "N", "N", "N", "B", "N", "B", "W", "W", "W", "W", "W", "W", "B", "B", "B", "B", "B", "B", "B", "B", "B", "B", "B", "B", "W", "W", "W", "W", "W", "W", "W", "W", "W", "W", "W", "W", "B", "B", "B", "B", "B", "B", "B", "B", "B", "B", "B", "B", "W", "W", "W", "W", "W", "W"], "cartesian_positions_angstrom": [[3.832, 4.794, -14.074], [1.273, 2.984, -14.002], [-2.11, 7.792, -13.989], [-0.471, 5.389, -13.967], [2.111, 7.224, -13.956], [0.453, 9.599, -13.95], [3.438, 2.698, -13.29], [1.663, 5.076, -13.285], [0.865, 0.887, -13.27], [-0.875, 3.275, -13.262], [0.024, 7.517, -13.134], [-2.595, 5.675, -13.093], [0.004, 2.078, -12.285], [2.551, 3.886, -12.282], [0.818, 6.262, -12.27], [-0.8, 8.724, -12.238], [-3.398, 6.938, -12.232], [-1.751, 4.455, -12.193], [2.918, 5.92, -11.546], [4.715, 3.664, -11.507], [2.211, 1.845, -11.508], [0.369, 4.104, -11.453], [-1.277, 6.593, -11.412], [-0.013, 9.849, -9.623], [1.262, 5.46, -9.579], [-2.526, 6.224, -9.566], [2.561, 6.291, -9.532], [-1.226, 1.865, -9.53], [0.028, 2.757, -9.53], [-0.038, 6.326, -9.527], [2.552, 2.607, -9.509], [1.25, 1.849, -9.476], [-1.314, 9.054, -9.461], [-1.252, 5.493, -9.358], [-3.829, 5.576, -9.354], [2.548, 3.623, -8.332], [3.844, 4.49, -8.328], [1.27, 8.121, -8.321], [-2.547, 3.604, -8.317], [1.283, 4.512, -8.303], [-1.286, 8.094, -8.29], [-3.854, 8.081, -8.298], [-0.012, 7.228, -8.287], [-1.268, 4.479, -8.279], [0.023, 3.61, -8.283], [5.099, 3.603, -8.28], [-2.56, 7.224, -8.279], [2.55, 2.704, -7.029], [-1.274, 1.802, -7.014], [1.278, 5.417, -7.018], [2.552, 6.316, -7.029], [0.001, 2.7, -7.01], [-0.007, 9.923, -7.015], [-2.557, 6.313, -7.012], [-0.003, 6.319, -7.013], [-1.289, 9.032, -6.992], [1.27, 1.802, -7.003], [-1.274, 5.413, -6.982], [-3.834, 5.427, -6.983], [2.552, 3.611, -5.743], [0.005, 3.607, -5.734], [3.828, 4.514, -5.747], [0.001, 7.223, -5.735], [-0.007, 0.001, -5.729], [-2.559, 7.227, -5.731], [-2.551, 3.599, -5.739], [1.279, 4.512, -5.75], [1.282, 8.122, -5.747], [-1.279, 4.507, -5.737], [-1.282, 8.124, -5.734], [1.273, 0.898, -5.74], [-1.278, 1.808, -4.458], [2.555, 2.712, -4.472], [1.277, 5.414, -4.461], [0.001, 9.937, -4.468], [0.002, 2.708, -4.467], [0.001, 6.325, -4.47], [-2.558, 6.324, -4.47], [2.551, 6.32, -4.47], [-1.276, 5.419, -4.456], [-3.833, 5.418, -4.456], [-1.278, 9.038, -4.452], [1.281, 1.807, -4.455], [1.278, 8.13, -3.194], [1.278, 0.903, -3.194], [3.832, 4.517, -3.194], [-1.278, 4.517, -3.194], [-1.278, 8.13, -3.194], [1.278, 4.517, -3.194], [-2.555, 7.227, -3.194], [2.555, 3.613, -3.194], [0.0, 3.613, -3.194], [0.0, 7.227, -3.194], [0.0, 10.84, -3.194], [-2.555, 3.613, -3.194], [-2.555, 6.323, -1.916], [2.555, 2.71, -1.916], [0.0, 2.71, -1.916], [0.0, 6.323, -1.916], [0.0, 9.936, -1.916], [2.555, 6.323, -1.916], [-1.278, 9.033, -1.916], [-1.278, 1.807, -1.916], [1.278, 5.42, -1.916], [1.278, 9.033, -1.916], [1.278, 1.807, -1.916], [-1.278, 5.42, -1.916], [-1.278, 8.13, -0.639], [3.832, 4.517, -0.639], [1.278, 4.517, -0.639], [1.278, 8.13, -0.639], [1.278, 0.903, -0.639], [-1.278, 4.517, -0.639], [0.0, 10.84, -0.639], [0.0, 3.613, -0.639], [-2.555, 3.613, -0.639], [-2.555, 7.227, -0.639], [2.555, 3.613, -0.639], [0.0, 7.227, -0.639], [0.0, 9.936, 0.639], [0.0, 2.71, 0.639], [2.555, 6.323, 0.639], [-2.555, 6.323, 0.639], [2.555, 2.71, 0.639], [0.0, 6.323, 0.639], [1.278, 1.807, 0.639], [1.278, 5.42, 0.639], [-1.278, 5.42, 0.639], [-1.278, 9.033, 0.639], [3.832, 5.42, 0.639], [1.278, 9.033, 0.639], [1.278, 0.903, 1.916], [1.278, 4.517, 1.916], [-1.278, 4.517, 1.916], [-1.278, 8.13, 1.916], [3.832, 4.517, 1.916], [1.278, 8.13, 1.916], [2.555, 3.613, 1.916], [2.555, 7.227, 1.916], [0.0, 7.227, 1.916], [0.0, 10.84, 1.916], [0.0, 3.613, 1.916], [-2.555, 7.227, 1.916], [2.555, 2.71, 3.194], [2.555, 6.323, 3.194], [0.0, 6.323, 3.194], [0.0, 9.936, 3.194], [0.0, 2.71, 3.194], [-2.555, 6.323, 3.194], [3.832, 5.42, 3.194], [-1.278, 5.42, 3.194], [-3.832, 5.42, 3.194], [1.278, 1.807, 3.194], [1.278, 5.42, 3.194], [-1.278, 9.033, 3.194], [-1.274, 8.127, 4.467], [3.829, 4.518, 4.466], [1.278, 4.514, 4.462], [-1.278, 4.513, 4.459], [2.556, 3.612, 4.454], [-2.554, 3.615, 4.455], [0.005, 7.224, 4.46], [1.28, 8.13, 4.468], [-0.004, -0.004, 4.464], [1.276, 0.897, 4.471], [0.001, 3.614, 4.457], [-2.551, 7.223, 4.463], [1.278, 5.412, 5.73], [2.553, 6.318, 5.732], [2.558, 2.706, 5.734], [0.002, 6.313, 5.738], [0.002, 2.71, 5.739], [0.005, 9.929, 5.75], [-1.271, 1.805, 5.733], [-1.273, 9.027, 5.736], [-1.277, 5.411, 5.732], [-2.554, 6.319, 5.752], [-3.828, 5.415, 5.743], [1.279, 1.803, 5.739], [2.559, 3.614, 6.98], [-2.557, 3.619, 6.993], [1.28, 4.513, 7.011], [3.835, 4.516, 7.01], [-0.001, 7.209, 7.007], [0.005, 3.608, 7.015], [-1.268, 8.115, 7.008], [0.004, -0.0, 7.019], [-2.553, 7.226, 7.018], [-1.276, 4.509, 7.017], [1.27, 8.128, 7.029], [1.276, 0.9, 7.022], [-1.27, 1.835, 8.282], [2.565, 2.677, 8.281], [2.553, 6.311, 8.291], [-1.255, 9.033, 8.279], [1.28, 5.422, 8.294], [-0.014, 6.281, 8.296], [-1.282, 5.413, 8.296], [0.005, 9.934, 8.307], [0.004, 2.714, 8.311], [1.274, 1.808, 8.317], [-2.54, 6.31, 8.322], [-3.835, 5.445, 8.325], [2.582, 3.72, 9.323], [-2.585, 3.69, 9.421], [-0.024, 7.274, 9.466], [1.266, 8.037, 9.508], [-2.519, 7.299, 9.518], [3.807, 4.518, 9.519], [1.336, 4.465, 9.528], [-3.823, 8.082, 9.524], [-1.253, 8.179, 9.54], [0.009, 3.651, 9.559], [-1.317, 4.493, 9.572], [-0.013, 0.032, 9.577], [2.559, 4.754, 11.397], [-0.876, 9.496, 11.472], [0.928, 7.257, 11.517], [-1.636, 5.385, 11.55], [-3.474, 7.767, 11.576], [0.009, 2.95, 11.711], [2.136, 2.646, 12.256], [0.463, 5.104, 12.257], [-2.096, 3.261, 12.281], [-3.81, 5.684, 12.297], [-1.267, 7.462, 12.298], [-0.463, 0.817, 12.298], [-0.404, 6.278, 13.294], [-2.132, 8.662, 13.299], [-4.691, 6.866, 13.307], [1.296, 3.872, 13.311], [-2.933, 4.484, 13.317], [-1.273, 2.047, 13.339], [3.404, 3.544, 14.021], [0.019, 8.38, 14.032], [1.726, 5.974, 14.034], [-0.828, 4.184, 14.095], [-2.538, 6.574, 14.109], [0.876, 1.741, 14.112], [-2.101, 8.688, 15.914], [-0.399, 6.282, 15.908], [1.303, 3.87, 15.903], [-4.684, 6.866, 15.908], [-2.976, 4.458, 15.91], [-1.272, 2.049, 15.902], [-2.54, 6.572, 16.636], [-0.836, 4.162, 16.631], [0.866, 1.754, 16.634], [0.016, 8.379, 16.647], [1.723, 5.968, 16.641], [3.42, 3.564, 16.642], [-1.259, 7.478, 17.681], [0.448, 5.065, 17.672], [2.142, 2.664, 17.676], [-3.818, 5.67, 17.671], [-2.109, 3.255, 17.681], [-0.415, 0.856, 17.681], [-3.392, 7.784, 18.402], [-1.68, 5.365, 18.405], [0.015, 2.96, 18.403], [-0.844, 9.589, 18.416], [0.872, 7.169, 18.41], [2.572, 4.766, 18.419]]}, "structure_relaxed_in_r2scan": {"lattice_angstrom": [[5.11, 3.613, 0.0], [-5.11, 7.227, 0.0], [2.555, -2.767, 34.22]], "species": ["W", "W", "W", "W", "W", "W", "B", "B", "B", "B", "B", "B", "B", "B", "B", "B", "B", "B", "W", "W", "W", "W", "W", "N", "B", "N", "N", "B", "N", "N", "N", "B", "B", "B", "B", "B", "N", "N", "B", "N", "N", "N", "B", "N", "B", "B", "B", "N", "B", "B", "N", "N", "N", "N", "N", "B", "B", "B", "B", "B", "B", "N", "B", "B", "B", "B", "N", "N", "N", "N", "N", "B", "N", "B", "N", "N", "N", "N", "N", "B", "B", "B", "B", "N", "N", "N", "N", "N", "N", "B", "B", "B", "B", "B", "B", "N", "N", "N", "N", "N", "N", "B", "B", "B", "B", "B", "B", "N", "N", "N", "N", "N", "N", "B", "B", "B", "B", "B", "B", "N", "N", "N", "N", "N", "N", "B", "B", "B", "B", "B", "B", "N", "N", "N", "N", "N", "N", "B", "B", "B", "B", "B", "B", "N", "N", "N", "N", "N", "N", "B", "B", "B", "B", "B", "B", "N", "N", "N", "N", "B", "B", "B", "N", "B", "N", "B", "B", "B", "N", "N", "N", "N", "N", "B", "B", "B", "N", "B", "B", "B", "B", "N", "N", "B", "B", "N", "B", "B", "N", "N", "N", "B", "N", "N", "B", "B", "N", "B", "N", "N", "B", "N", "B", "B", "B", "B", "N", "B", "N", "N", "N", "N", "B", "N", "B", "W", "W", "W", "W", "W", "W", "B", "B", "B", "B", "B", "B", "B", "B", "B", "B", "B", "B", "W", "W", "W", "W", "W", "W", "W", "W", "W", "W", "W", "W", "B", "B", "B", "B", "B", "B", "B", "B", "B", "B", "B", "B", "W", "W", "W", "W", "W", "W"], "cartesian_positions_angstrom": [[3.802, 4.83, -14.095], [1.251, 3.028, -14.025], [-2.134, 7.849, -13.99], [-0.496, 5.425, -13.98], [2.089, 7.282, -13.936], [0.432, 9.622, -13.939], [3.426, 2.751, -13.295], [1.648, 5.129, -13.28], [0.834, 0.92, -13.282], [-0.908, 3.316, -13.287], [0.014, 7.576, -13.105], [-2.616, 5.71, -13.055], [-0.021, 2.119, -12.316], [2.524, 3.933, -12.306], [0.773, 6.285, -12.284], [-0.832, 8.776, -12.227], [-3.412, 6.995, -12.253], [-1.739, 4.507, -12.176], [2.913, 5.964, -11.552], [4.684, 3.729, -11.508], [2.164, 1.881, -11.575], [0.365, 4.147, -11.506], [-1.308, 6.657, -11.452], [-0.007, 9.865, -9.626], [1.256, 5.484, -9.596], [-2.524, 6.226, -9.57], [2.553, 6.314, -9.542], [-1.216, 1.874, -9.549], [0.02, 2.784, -9.529], [-0.05, 6.342, -9.521], [2.551, 2.6, -9.541], [1.224, 1.869, -9.5], [-1.303, 9.066, -9.474], [-1.25, 5.482, -9.381], [-3.826, 5.578, -9.371], [2.544, 3.63, -8.359], [3.842, 4.499, -8.333], [1.272, 8.135, -8.318], [-2.543, 3.616, -8.332], [1.283, 4.526, -8.318], [-1.289, 8.104, -8.302], [-3.853, 8.093, -8.315], [-0.014, 7.241, -8.308], [-1.266, 4.492, -8.278], [0.022, 3.626, -8.295], [5.097, 3.613, -8.307], [-2.562, 7.23, -8.307], [2.548, 2.711, -7.037], [-1.275, 1.805, -7.035], [1.289, 5.425, -7.038], [2.56, 6.328, -7.033], [0.004, 2.705, -7.013], [-0.01, 9.929, -7.025], [-2.554, 6.322, -7.015], [0.006, 6.333, -7.016], [-1.295, 9.039, -7.014], [1.272, 1.803, -7.023], [-1.268, 5.425, -6.998], [-3.834, 5.432, -6.998], [2.552, 3.613, -5.754], [0.006, 3.61, -5.745], [3.831, 4.516, -5.755], [0.001, 7.224, -5.742], [-0.005, 0.003, -5.746], [-2.557, 7.229, -5.74], [-2.551, 3.611, -5.754], [1.28, 4.518, -5.755], [1.278, 8.13, -5.75], [-1.275, 4.517, -5.74], [-1.28, 8.13, -5.748], [1.276, 0.901, -5.747], [-1.279, 1.805, -4.471], [2.554, 2.708, -4.472], [1.282, 5.417, -4.472], [-0.001, 9.937, -4.472], [-0.001, 2.71, -4.468], [0.004, 6.322, -4.468], [-2.558, 6.322, -4.469], [2.556, 6.326, -4.475], [-1.276, 5.422, -4.463], [-3.834, 5.419, -4.466], [-1.279, 9.033, -4.468], [1.275, 1.806, -4.468], [1.278, 8.13, -3.194], [1.278, 0.903, -3.194], [3.832, 4.517, -3.194], [-1.278, 4.517, -3.194], [-1.278, 8.13, -3.194], [1.278, 4.517, -3.194], [-2.555, 7.227, -3.194], [2.555, 3.613, -3.194], [0.0, 3.613, -3.194], [0.0, 7.227, -3.194], [0.0, 10.84, -3.194], [-2.555, 3.613, -3.194], [-2.555, 6.323, -1.916], [2.555, 2.71, -1.916], [0.0, 2.71, -1.916], [0.0, 6.323, -1.916], [0.0, 9.936, -1.916], [2.555, 6.323, -1.916], [-1.278, 9.033, -1.916], [-1.278, 1.807, -1.916], [1.278, 5.42, -1.916], [1.278, 9.033, -1.916], [1.278, 1.807, -1.916], [-1.278, 5.42, -1.916], [-1.278, 8.13, -0.639], [3.832, 4.517, -0.639], [1.278, 4.517, -0.639], [1.278, 8.13, -0.639], [1.278, 0.903, -0.639], [-1.278, 4.517, -0.639], [0.0, 10.84, -0.639], [0.0, 3.613, -0.639], [-2.555, 3.613, -0.639], [-2.555, 7.227, -0.639], [2.555, 3.613, -0.639], [0.0, 7.227, -0.639], [0.0, 9.936, 0.639], [0.0, 2.71, 0.639], [2.555, 6.323, 0.639], [-2.555, 6.323, 0.639], [2.555, 2.71, 0.639], [0.0, 6.323, 0.639], [1.278, 1.807, 0.639], [1.278, 5.42, 0.639], [-1.278, 5.42, 0.639], [-1.278, 9.033, 0.639], [3.832, 5.42, 0.639], [1.278, 9.033, 0.639], [1.278, 0.903, 1.916], [1.278, 4.517, 1.916], [-1.278, 4.517, 1.916], [-1.278, 8.13, 1.916], [3.832, 4.517, 1.916], [1.278, 8.13, 1.916], [2.555, 3.613, 1.916], [2.555, 7.227, 1.916], [0.0, 7.227, 1.916], [0.0, 10.84, 1.916], [0.0, 3.613, 1.916], [-2.555, 7.227, 1.916], [2.555, 2.71, 3.194], [2.555, 6.323, 3.194], [0.0, 6.323, 3.194], [0.0, 9.936, 3.194], [0.0, 2.71, 3.194], [-2.555, 6.323, 3.194], [3.832, 5.42, 3.194], [-1.278, 5.42, 3.194], [-3.832, 5.42, 3.194], [1.278, 1.807, 3.194], [1.278, 5.42, 3.194], [-1.278, 9.033, 3.194], [-1.277, 8.131, 4.468], [3.834, 4.519, 4.467], [1.277, 4.519, 4.469], [-1.278, 4.52, 4.47], [2.556, 3.616, 4.465], [-2.557, 3.617, 4.468], [-0.001, 7.226, 4.472], [1.275, 8.132, 4.472], [0.004, 0.004, 4.469], [1.281, 0.907, 4.472], [-0.001, 3.614, 4.472], [-2.555, 7.227, 4.473], [1.278, 5.424, 5.746], [2.556, 6.329, 5.743], [2.559, 2.715, 5.741], [0.002, 6.325, 5.75], [0.004, 2.713, 5.749], [-0.001, 9.941, 5.746], [-1.272, 1.812, 5.744], [-1.274, 9.033, 5.746], [-1.278, 5.423, 5.75], [-2.558, 6.324, 5.752], [-3.838, 5.425, 5.754], [1.28, 1.81, 5.752], [2.559, 3.63, 6.994], [-2.556, 3.629, 7.006], [1.277, 4.523, 7.018], [3.841, 4.525, 7.014], [-0.004, 7.227, 7.026], [-0.001, 3.62, 7.032], [-1.276, 8.129, 7.015], [0.01, 0.009, 7.028], [-2.559, 7.231, 7.03], [-1.282, 4.522, 7.023], [1.275, 8.135, 7.035], [1.278, 0.911, 7.027], [-1.264, 1.844, 8.305], [2.563, 2.683, 8.277], [2.561, 6.32, 8.293], [-1.261, 9.045, 8.296], [1.284, 5.435, 8.316], [-0.018, 6.295, 8.313], [-1.292, 5.424, 8.316], [0.002, 9.942, 8.315], [0.006, 2.717, 8.31], [1.271, 1.817, 8.331], [-2.554, 6.316, 8.323], [-3.847, 5.443, 8.347], [2.579, 3.721, 9.318], [-2.571, 3.711, 9.405], [-0.05, 7.294, 9.479], [1.257, 8.019, 9.556], [-2.518, 7.306, 9.523], [3.796, 4.515, 9.513], [1.344, 4.475, 9.528], [-3.821, 8.089, 9.53], [-1.264, 8.197, 9.545], [0.018, 3.66, 9.591], [-1.32, 4.508, 9.574], [-0.015, 0.049, 9.581], [2.524, 4.8, 11.447], [-0.892, 9.513, 11.528], [0.875, 7.26, 11.602], [-1.657, 5.403, 11.556], [-3.521, 7.779, 11.589], [-0.042, 2.951, 11.732], [2.108, 2.662, 12.224], [0.418, 5.111, 12.263], [-2.132, 3.282, 12.286], [-3.845, 5.702, 12.316], [-1.313, 7.471, 12.312], [-0.502, 0.843, 12.327], [-0.447, 6.285, 13.296], [-2.183, 8.677, 13.293], [-4.726, 6.888, 13.319], [1.266, 3.884, 13.273], [-2.966, 4.505, 13.321], [-1.319, 2.06, 13.37], [3.35, 3.553, 14.038], [-0.027, 8.397, 14.044], [1.678, 5.981, 14.054], [-0.863, 4.189, 14.089], [-2.58, 6.588, 14.103], [0.851, 1.776, 14.11], [-2.147, 8.699, 15.881], [-0.443, 6.29, 15.882], [1.255, 3.877, 15.877], [-4.721, 6.882, 15.88], [-3.022, 4.47, 15.874], [-1.305, 2.064, 15.868], [-2.582, 6.584, 16.611], [-0.877, 4.173, 16.61], [0.822, 1.768, 16.622], [-0.027, 8.394, 16.625], [1.686, 5.975, 16.627], [3.375, 3.586, 16.625], [-1.303, 7.484, 17.676], [0.407, 5.074, 17.672], [2.097, 2.68, 17.677], [-3.861, 5.682, 17.656], [-2.15, 3.262, 17.657], [-0.46, 0.871, 17.666], [-3.433, 7.797, 18.407], [-1.728, 5.369, 18.412], [-0.034, 2.97, 18.41], [-0.883, 9.607, 18.414], [0.832, 7.182, 18.41], [2.537, 4.782, 18.422]]}}, {"contact_face": "(001)", "contact_strains_percent": [0.0, -5.7], "area_angstrom2": 55.4, "formula": "B138N90W48", "electron_barrier_eV": 3.08, "hole_barrier_eV": 2.7, "interface_energy_J_per_m2": 4.15, "k_mesh": [6, 2, 1], "largest_force_eV_per_angstrom": 0.299, "relaxation_settled": true, "thickest_mixed_layer_angstrom": 0.0, "contact_atoms": 96, "contact_atoms_over_3.6_angstrom_from_the_semiconductors": 71, "structure_from_the_learned_potential": {"lattice_angstrom": [[2.555, 3.613, 0.0], [-10.22, 7.227, 0.0], [-0.427, -0.566, 37.244]], "species": ["W", "W", "W", "W", "W", "W", "B", "B", "B", "B", "B", "B", "B", "B", "B", "B", "B", "B", "W", "W", "W", "W", "W", "W", "N", "N", "B", "N", "B", "B", "B", "N", "N", "N", "B", "B", "N", "B", "B", "N", "N", "B", "B", "B", "N", "N", "N", "B", "N", "N", "N", "B", "B", "N", "N", "B", "B", "B", "B", "N", "B", "N", "B", "N", "B", "B", "B", "N", "N", "N", "B", "N", "B", "N", "B", "N", "N", "N", "B", "N", "B", "B", "B", "N", "N", "N", "N", "N", "N", "N", "B", "B", "B", "B", "B", "B", "N", "N", "N", "N", "N", "N", "B", "B", "B", "B", "B", "B", "N", "N", "N", "N", "N", "N", "B", "B", "B", "B", "B", "B", "N", "N", "N", "N", "N", "N", "B", "B", "B", "B", "B", "B", "N", "N", "N", "N", "N", "N", "B", "B", "B", "B", "B", "B", "N", "N", "N", "N", "N", "N", "B", "B", "B", "B", "B", "B", "N", "B", "N", "B", "B", "N", "B", "B", "N", "N", "B", "N", "N", "B", "B", "N", "N", "B", "N", "B", "B", "B", "N", "N", "B", "N", "N", "B", "N", "B", "B", "B", "N", "N", "B", "N", "B", "B", "N", "N", "N", "B", "B", "B", "N", "B", "N", "N", "W", "W", "W", "W", "W", "W", "B", "B", "B", "B", "B", "B", "B", "B", "B", "B", "B", "B", "W", "W", "W", "W", "W", "W", "W", "W", "W", "W", "W", "W", "B", "B", "B", "B", "B", "B", "B", "B", "B", "B", "B", "B", "W", "W", "W", "W", "W", "W", "W", "W", "W", "W", "W", "W", "B", "B", "B", "B", "B", "B", "B", "B", "B", "B", "B", "B", "W", "W", "W", "W", "W", "W"], "cartesian_positions_angstrom": [[-4.69, 7.349, -14.032], [-4.258, 4.318, -13.999], [-7.664, 6.775, -13.999], [-8.091, 9.778, -13.988], [-0.848, 1.967, -13.968], [-1.278, 4.949, -13.935], [-6.39, 8.577, -13.295], [-5.967, 5.541, -13.282], [-3.006, 6.132, -13.234], [-9.365, 7.99, -13.227], [-2.545, 3.145, -13.221], [0.443, 3.763, -13.185], [-9.126, 6.508, -12.275], [-6.188, 7.106, -12.262], [-3.226, 7.634, -12.234], [0.657, 2.26, -12.201], [0.22, 5.229, -12.196], [-2.776, 4.635, -12.182], [-7.474, 5.286, -11.524], [-4.554, 5.847, -11.52], [-0.568, 0.454, -11.434], [-1.503, 6.45, -11.427], [-7.825, 8.345, -11.382], [-1.04, 3.397, -11.356], [-7.746, 9.918, -9.662], [-7.663, 6.356, -9.614], [-6.396, 9.108, -9.573], [-2.548, 2.688, -9.571], [1.196, 1.842, -9.511], [-1.252, 1.807, -9.523], [-6.35, 5.528, -9.517], [-2.502, 6.261, -9.51], [-0.049, 2.72, -9.479], [-5.059, 6.301, -9.498], [-1.251, 5.412, -9.438], [-3.809, 5.488, -9.418], [-6.391, 8.148, -8.333], [-7.668, 7.246, -8.33], [-5.084, 7.27, -8.319], [-6.366, 4.528, -8.33], [-8.972, 8.105, -8.304], [-5.085, 3.616, -8.301], [-0.029, -0.011, -8.3], [-2.553, 3.596, -8.29], [-3.813, 4.49, -8.283], [1.27, 4.488, -8.282], [-1.271, 4.475, -8.254], [-0.004, 3.606, -8.245], [-7.66, 6.33, -7.043], [-7.672, 9.921, -7.045], [-5.099, 6.34, -7.029], [-6.381, 9.04, -7.02], [-6.374, 5.437, -7.02], [-2.553, 6.328, -7.015], [-2.553, 2.692, -7.012], [1.266, 1.79, -7.0], [-3.824, 5.424, -6.989], [-1.275, 1.793, -6.99], [-1.281, 5.416, -6.98], [-0.002, 2.694, -6.991], [-7.657, 7.23, -5.749], [-6.385, 4.525, -5.756], [-5.11, 7.237, -5.745], [-6.386, 8.138, -5.752], [0.0, -0.009, -5.743], [-2.553, 3.612, -5.733], [-5.108, 3.62, -5.737], [-1.276, 4.51, -5.732], [-8.942, 8.12, -5.739], [-3.83, 4.516, -5.738], [0.003, 3.605, -5.723], [-1.276, 0.894, -5.733], [-6.388, 5.424, -4.473], [-7.668, 6.318, -4.478], [-6.385, 9.032, -4.47], [-7.662, 9.926, -4.474], [-5.11, 6.32, -4.475], [-2.555, 2.696, -4.471], [-1.28, 5.418, -4.463], [-2.557, 6.318, -4.472], [-1.274, 1.802, -4.461], [1.283, 1.802, -4.463], [-3.833, 5.42, -4.465], [0.003, 2.695, -4.463], [-6.387, 8.13, -3.194], [-3.832, 4.517, -3.194], [-6.387, 4.517, -3.194], [-1.278, 4.517, -3.194], [-8.942, 8.13, -3.194], [-1.278, 0.903, -3.194], [-7.665, 7.227, -3.194], [-5.11, 3.613, -3.194], [-5.11, 7.227, -3.194], [-2.555, 3.613, -3.194], [-10.22, 7.227, -3.194], [0.0, 3.613, -3.194], [-7.665, 6.323, -1.916], [-2.555, 6.323, -1.916], [-5.11, 6.323, -1.916], [-2.555, 2.71, -1.916], [-7.665, 9.936, -1.916], [0.0, 2.71, -1.916], [-6.387, 9.033, -1.916], [-3.832, 5.42, -1.916], [-6.387, 5.42, -1.916], [-1.278, 5.42, -1.916], [1.278, 1.807, -1.916], [-1.278, 1.807, -1.916], [-6.387, 8.13, -0.639], [-3.832, 4.517, -0.639], [-6.387, 4.517, -0.639], [-1.278, 4.517, -0.639], [-8.942, 8.13, -0.639], [-1.278, 0.903, -0.639], [-7.665, 7.227, -0.639], [-5.11, 3.613, -0.639], [-5.11, 7.227, -0.639], [-2.555, 3.613, -0.639], [0.0, 0.0, -0.639], [0.0, 3.613, -0.639], [-7.665, 6.323, 0.639], [-2.555, 6.323, 0.639], [-5.11, 6.323, 0.639], [-2.555, 2.71, 0.639], [-7.665, 9.936, 0.639], [0.0, 2.71, 0.639], [-6.387, 9.033, 0.639], [-3.832, 5.42, 0.639], [-6.387, 5.42, 0.639], [-1.278, 5.42, 0.639], [-8.942, 9.033, 0.639], [-1.278, 1.807, 0.639], [-6.387, 8.13, 1.916], [-3.832, 4.517, 1.916], [-6.387, 4.517, 1.916], [-1.278, 4.517, 1.916], [-8.942, 8.13, 1.916], [-1.278, 0.903, 1.916], [-7.665, 7.227, 1.916], [-5.11, 3.613, 1.916], [-5.11, 7.227, 1.916], [-2.555, 3.613, 1.916], [-10.22, 7.227, 1.916], [0.0, 3.613, 1.916], [-7.665, 6.323, 3.194], [-2.555, 6.323, 3.194], [-5.11, 6.323, 3.194], [-2.555, 2.71, 3.194], [-7.665, 9.936, 3.194], [0.0, 2.71, 3.194], [-6.387, 9.033, 3.194], [-3.832, 5.42, 3.194], [-6.387, 5.42, 3.194], [-1.278, 5.42, 3.194], [1.278, 1.807, 3.194], [-1.278, 1.807, 3.194], [-6.392, 4.507, 4.466], [-5.116, 3.602, 4.458], [-6.389, 8.124, 4.468], [-7.668, 7.226, 4.472], [-5.112, 7.222, 4.462], [-3.838, 4.5, 4.474], [0.001, 0.006, 4.468], [0.006, 3.616, 4.479], [-1.274, 4.507, 4.476], [-1.275, 0.905, 4.486], [-2.551, 3.61, 4.473], [-8.943, 8.13, 4.477], [-2.562, 6.311, 5.725], [-6.386, 5.415, 5.72], [-6.382, 9.039, 5.722], [-7.658, 6.318, 5.738], [-5.109, 6.31, 5.735], [-3.834, 5.409, 5.734], [-7.659, 9.954, 5.744], [-1.29, 5.409, 5.739], [1.287, 1.821, 5.747], [-1.276, 1.816, 5.761], [0.002, 2.722, 5.774], [-2.566, 2.701, 5.769], [-2.562, 7.212, 6.984], [-3.819, 8.092, 6.987], [-6.371, 8.101, 7.008], [-5.104, 7.213, 7.016], [-3.845, 4.478, 7.014], [-7.643, 7.225, 7.017], [-2.579, 3.609, 7.025], [0.019, 0.041, 7.036], [-1.308, 4.498, 7.044], [-8.923, 8.13, 7.047], [0.001, 3.65, 7.058], [-1.278, 0.927, 7.074], [-6.367, 9.099, 8.138], [-6.364, 5.408, 8.177], [-2.608, 6.321, 8.208], [-7.617, 9.914, 8.215], [-7.616, 6.255, 8.216], [1.314, 1.899, 8.24], [-1.358, 5.456, 8.254], [-3.816, 5.42, 8.252], [-5.106, 6.302, 8.293], [-1.278, 1.881, 8.311], [0.008, 2.738, 8.33], [-2.63, 2.692, 8.398], [-3.611, 7.052, 10.07], [-6.62, 6.46, 10.136], [-0.162, 4.772, 10.138], [-3.138, 4.102, 10.161], [-7.119, 9.466, 10.234], [0.193, 1.709, 10.252], [-5.348, 8.267, 10.908], [-4.898, 5.251, 10.933], [-1.919, 5.915, 10.94], [-8.331, 7.647, 10.944], [1.479, 3.519, 10.981], [-1.466, 2.941, 11.0], [-6.4, 4.972, 11.886], [-3.418, 5.619, 11.941], [-2.985, 2.597, 11.968], [-6.825, 7.963, 11.974], [0.006, 3.207, 11.989], [-9.799, 7.384, 12.005], [-4.695, 3.794, 12.69], [-1.716, 4.407, 12.71], [-8.09, 6.168, 12.712], [-5.11, 6.792, 12.714], [-8.52, 9.194, 12.735], [-1.285, 1.388, 12.743], [-3.41, 5.594, 14.555], [-2.986, 2.587, 14.555], [-6.818, 7.993, 14.562], [-6.39, 4.986, 14.555], [-0.005, 3.188, 14.555], [-9.798, 7.395, 14.56], [-5.113, 6.794, 15.294], [-4.689, 3.787, 15.291], [-8.523, 9.204, 15.299], [-8.095, 6.189, 15.296], [-1.707, 4.392, 15.295], [-1.283, 1.38, 15.298], [-4.9, 5.29, 16.32], [-1.919, 5.895, 16.32], [-8.308, 7.697, 16.325], [-5.326, 8.299, 16.322], [-1.494, 2.885, 16.321], [1.486, 3.484, 16.323], [-3.623, 7.095, 17.064], [-3.197, 4.085, 17.062], [-7.031, 9.503, 17.065], [-6.604, 6.49, 17.065], [-0.216, 4.689, 17.063], [0.208, 1.677, 17.064], [-5.328, 8.3, 18.904], [-4.9, 5.286, 18.905], [1.484, 3.486, 18.91], [-8.312, 7.701, 18.906], [-1.919, 5.889, 18.907], [-1.493, 2.882, 18.909], [-6.606, 6.493, 19.641], [-3.624, 7.09, 19.644], [0.208, 1.681, 19.654], [-7.033, 9.509, 19.646], [-3.197, 4.081, 19.649], [-0.216, 4.689, 19.654], [-5.113, 6.791, 20.668], [-4.688, 3.777, 20.672], [-8.524, 9.21, 20.677], [-8.096, 6.198, 20.669], [-1.705, 4.385, 20.678], [-1.28, 1.381, 20.68], [-6.819, 8.002, 21.403], [-6.391, 4.983, 21.404], [-0.005, 3.191, 21.428], [-9.801, 7.403, 21.419], [-3.407, 5.582, 21.414], [-2.983, 2.579, 21.421]]}, "structure_relaxed_in_r2scan": {"lattice_angstrom": [[2.555, 3.613, 0.0], [-10.22, 7.227, 0.0], [-0.447, -0.609, 37.229]], "species": ["W", "W", "W", "W", "W", "W", "B", "B", "B", "B", "B", "B", "B", "B", "B", "B", "B", "B", "W", "W", "W", "W", "W", "W", "N", "N", "B", "N", "B", "B", "B", "N", "N", "N", "B", "B", "N", "B", "B", "N", "N", "B", "B", "B", "N", "N", "N", "B", "N", "N", "N", "B", "B", "N", "N", "B", "B", "B", "B", "N", "B", "N", "B", "N", "B", "B", "B", "N", "N", "N", "B", "N", "B", "N", "B", "N", "N", "N", "B", "N", "B", "B", "B", "N", "N", "N", "N", "N", "N", "N", "B", "B", "B", "B", "B", "B", "N", "N", "N", "N", "N", "N", "B", "B", "B", "B", "B", "B", "N", "N", "N", "N", "N", "N", "B", "B", "B", "B", "B", "B", "N", "N", "N", "N", "N", "N", "B", "B", "B", "B", "B", "B", "N", "N", "N", "N", "N", "N", "B", "B", "B", "B", "B", "B", "N", "N", "N", "N", "N", "N", "B", "B", "B", "B", "B", "B", "N", "B", "N", "B", "B", "N", "B", "B", "N", "N", "B", "N", "N", "B", "B", "N", "N", "B", "N", "B", "B", "B", "N", "N", "B", "N", "N", "B", "N", "B", "B", "B", "N", "N", "B", "N", "B", "B", "N", "N", "N", "B", "B", "B", "N", "B", "N", "N", "W", "W", "W", "W", "W", "W", "B", "B", "B", "B", "B", "B", "B", "B", "B", "B", "B", "B", "W", "W", "W", "W", "W", "W", "W", "W", "W", "W", "W", "W", "B", "B", "B", "B", "B", "B", "B", "B", "B", "B", "B", "B", "W", "W", "W", "W", "W", "W", "W", "W", "W", "W", "W", "W", "B", "B", "B", "B", "B", "B", "B", "B", "B", "B", "B", "B", "W", "W", "W", "W", "W", "W"], "cartesian_positions_angstrom": [[-4.661, 7.436, -14.047], [-4.239, 4.401, -13.993], [-7.651, 6.848, -14.026], [-8.075, 9.86, -14.012], [-0.828, 2.056, -13.992], [-1.256, 5.04, -13.94], [-6.372, 8.65, -13.319], [-5.95, 5.621, -13.289], [-2.986, 6.222, -13.23], [-9.351, 8.07, -13.24], [-2.519, 3.236, -13.198], [0.466, 3.852, -13.197], [-9.106, 6.596, -12.283], [-6.179, 7.182, -12.294], [-3.209, 7.731, -12.249], [0.68, 2.35, -12.229], [0.247, 5.336, -12.206], [-2.763, 4.72, -12.187], [-7.472, 5.358, -11.547], [-4.547, 5.955, -11.558], [-0.553, 0.561, -11.445], [-1.506, 6.546, -11.422], [-7.802, 8.43, -11.456], [-0.99, 3.496, -11.376], [-7.751, 9.924, -9.66], [-7.656, 6.343, -9.589], [-6.395, 9.128, -9.577], [-2.551, 2.694, -9.559], [1.17, 1.855, -9.533], [-1.257, 1.813, -9.538], [-6.344, 5.534, -9.505], [-2.499, 6.253, -9.503], [-0.057, 2.743, -9.486], [-5.041, 6.28, -9.494], [-1.241, 5.408, -9.465], [-3.793, 5.481, -9.407], [-6.386, 8.149, -8.348], [-7.669, 7.263, -8.341], [-5.083, 7.264, -8.332], [-6.367, 4.519, -8.328], [-8.975, 8.115, -8.315], [-5.089, 3.615, -8.308], [-0.036, -0.002, -8.307], [-2.549, 3.601, -8.303], [-3.818, 4.485, -8.278], [1.272, 4.499, -8.273], [-1.273, 4.485, -8.259], [-0.007, 3.622, -8.264], [-7.662, 6.33, -7.046], [-7.673, 9.922, -7.04], [-5.101, 6.34, -7.024], [-6.386, 9.042, -7.043], [-6.374, 5.439, -7.039], [-2.553, 6.323, -7.011], [-2.558, 2.701, -7.01], [1.259, 1.8, -7.015], [-3.827, 5.428, -7.004], [-1.281, 1.799, -7.006], [-1.278, 5.416, -7.002], [-0.005, 2.702, -6.994], [-7.664, 7.227, -5.761], [-6.384, 4.527, -5.758], [-5.106, 7.236, -5.754], [-6.387, 8.132, -5.758], [-0.006, -0.008, -5.751], [-2.556, 3.611, -5.74], [-5.11, 3.616, -5.747], [-1.281, 4.513, -5.735], [-8.945, 8.119, -5.746], [-3.835, 4.519, -5.74], [-0.002, 3.606, -5.732], [-1.279, 0.895, -5.734], [-6.384, 5.422, -4.476], [-7.662, 6.323, -4.475], [-6.388, 9.034, -4.477], [-7.667, 9.933, -4.472], [-5.106, 6.328, -4.472], [-2.557, 2.704, -4.465], [-1.28, 5.416, -4.466], [-2.555, 6.325, -4.467], [-1.277, 1.802, -4.465], [1.275, 1.803, -4.469], [-3.831, 5.421, -4.467], [-0.001, 2.706, -4.46], [-6.387, 8.13, -3.194], [-3.832, 4.517, -3.194], [-6.387, 4.517, -3.194], [-1.278, 4.517, -3.194], [-8.942, 8.13, -3.194], [-1.278, 0.903, -3.194], [-7.665, 7.227, -3.194], [-5.11, 3.613, -3.194], [-5.11, 7.227, -3.194], [-2.555, 3.613, -3.194], [-10.22, 7.227, -3.194], [0.0, 3.613, -3.194], [-7.665, 6.323, -1.916], [-2.555, 6.323, -1.916], [-5.11, 6.323, -1.916], [-2.555, 2.71, -1.916], [-7.665, 9.936, -1.916], [0.0, 2.71, -1.916], [-6.387, 9.033, -1.916], [-3.832, 5.42, -1.916], [-6.387, 5.42, -1.916], [-1.278, 5.42, -1.916], [1.278, 1.807, -1.916], [-1.278, 1.807, -1.916], [-6.387, 8.13, -0.639], [-3.832, 4.517, -0.639], [-6.387, 4.517, -0.639], [-1.278, 4.517, -0.639], [-8.942, 8.13, -0.639], [-1.278, 0.903, -0.639], [-7.665, 7.227, -0.639], [-5.11, 3.613, -0.639], [-5.11, 7.227, -0.639], [-2.555, 3.613, -0.639], [0.0, 0.0, -0.639], [0.0, 3.613, -0.639], [-7.665, 6.323, 0.639], [-2.555, 6.323, 0.639], [-5.11, 6.323, 0.639], [-2.555, 2.71, 0.639], [-7.665, 9.936, 0.639], [0.0, 2.71, 0.639], [-6.387, 9.033, 0.639], [-3.832, 5.42, 0.639], [-6.387, 5.42, 0.639], [-1.278, 5.42, 0.639], [-8.942, 9.033, 0.639], [-1.278, 1.807, 0.639], [-6.387, 8.13, 1.916], [-3.832, 4.517, 1.916], [-6.387, 4.517, 1.916], [-1.278, 4.517, 1.916], [-8.942, 8.13, 1.916], [-1.278, 0.903, 1.916], [-7.665, 7.227, 1.916], [-5.11, 3.613, 1.916], [-5.11, 7.227, 1.916], [-2.555, 3.613, 1.916], [-10.22, 7.227, 1.916], [0.0, 3.613, 1.916], [-7.665, 6.323, 3.194], [-2.555, 6.323, 3.194], [-5.11, 6.323, 3.194], [-2.555, 2.71, 3.194], [-7.665, 9.936, 3.194], [0.0, 2.71, 3.194], [-6.387, 9.033, 3.194], [-3.832, 5.42, 3.194], [-6.387, 5.42, 3.194], [-1.278, 5.42, 3.194], [1.278, 1.807, 3.194], [-1.278, 1.807, 3.194], [-6.387, 4.509, 4.456], [-5.11, 3.603, 4.459], [-6.391, 8.128, 4.462], [-7.668, 7.225, 4.469], [-5.112, 7.221, 4.467], [-3.831, 4.504, 4.46], [0.001, 0.001, 4.474], [0.002, 3.611, 4.484], [-1.278, 4.505, 4.472], [-1.276, 0.905, 4.48], [-2.557, 3.603, 4.478], [-8.945, 8.134, 4.473], [-2.556, 6.311, 5.716], [-6.397, 5.416, 5.726], [-6.39, 9.038, 5.73], [-7.672, 6.323, 5.73], [-5.112, 6.305, 5.728], [-3.833, 5.409, 5.736], [-7.666, 9.955, 5.746], [-1.292, 5.412, 5.742], [1.29, 1.814, 5.761], [-1.273, 1.809, 5.77], [0.005, 2.714, 5.771], [-2.559, 2.692, 5.775], [-2.567, 7.222, 6.992], [-3.826, 8.093, 6.976], [-6.374, 8.095, 6.999], [-5.107, 7.208, 7.021], [-3.841, 4.487, 7.005], [-7.643, 7.219, 7.029], [-2.59, 3.614, 7.035], [0.026, 0.032, 7.059], [-1.312, 4.499, 7.051], [-8.922, 8.125, 7.05], [-0.003, 3.642, 7.072], [-1.28, 0.917, 7.074], [-6.35, 9.08, 8.143], [-6.355, 5.397, 8.188], [-2.614, 6.349, 8.212], [-7.599, 9.886, 8.21], [-7.611, 6.242, 8.21], [1.327, 1.9, 8.227], [-1.39, 5.472, 8.259], [-3.818, 5.432, 8.266], [-5.106, 6.305, 8.273], [-1.277, 1.874, 8.308], [0.012, 2.7, 8.313], [-2.641, 2.674, 8.419], [-3.583, 7.105, 10.091], [-6.633, 6.533, 10.134], [-0.129, 4.871, 10.196], [-3.143, 4.154, 10.196], [-7.111, 9.547, 10.282], [0.19, 1.764, 10.281], [-5.332, 8.321, 10.912], [-4.898, 5.322, 10.93], [-1.911, 5.976, 10.968], [-8.32, 7.714, 10.972], [1.479, 3.578, 11.025], [-1.454, 2.999, 11.032], [-6.394, 5.028, 11.856], [-3.424, 5.671, 11.949], [-2.983, 2.642, 11.999], [-6.806, 8.014, 11.941], [0.011, 3.241, 12.011], [-9.786, 7.436, 12.039], [-4.688, 3.857, 12.718], [-1.717, 4.462, 12.739], [-8.084, 6.224, 12.746], [-5.106, 6.848, 12.747], [-8.511, 9.233, 12.766], [-1.285, 1.43, 12.787], [-3.413, 5.638, 14.556], [-2.985, 2.636, 14.564], [-6.817, 8.042, 14.564], [-6.392, 5.032, 14.558], [0.0, 3.237, 14.563], [-9.793, 7.443, 14.561], [-5.112, 6.84, 15.296], [-4.689, 3.833, 15.296], [-8.522, 9.25, 15.307], [-8.089, 6.233, 15.306], [-1.705, 4.436, 15.297], [-1.281, 1.425, 15.303], [-4.899, 5.334, 16.325], [-1.92, 5.939, 16.324], [-8.306, 7.74, 16.336], [-5.323, 8.341, 16.332], [-1.494, 2.931, 16.333], [1.486, 3.53, 16.336], [-3.619, 7.136, 17.067], [-3.197, 4.133, 17.062], [-7.029, 9.548, 17.062], [-6.6, 6.538, 17.071], [-0.217, 4.736, 17.07], [0.206, 1.718, 17.065], [-5.325, 8.34, 18.905], [-4.899, 5.326, 18.91], [1.487, 3.53, 18.911], [-8.311, 7.742, 18.903], [-1.918, 5.933, 18.91], [-1.494, 2.925, 18.913], [-6.604, 6.534, 19.634], [-3.622, 7.132, 19.642], [0.206, 1.724, 19.644], [-7.032, 9.549, 19.635], [-3.196, 4.124, 19.647], [-0.214, 4.73, 19.648], [-5.113, 6.827, 20.668], [-4.685, 3.817, 20.677], [-8.525, 9.255, 20.665], [-8.097, 6.234, 20.662], [-1.703, 4.426, 20.678], [-1.28, 1.422, 20.676], [-6.822, 8.04, 21.395], [-6.393, 5.017, 21.4], [-0.005, 3.233, 21.427], [-9.803, 7.447, 21.412], [-3.406, 5.617, 21.412], [-2.979, 2.622, 21.426]]}}], "notes_on_the_results": {"notes": ["the search could add or remove atoms at the chemical potentials given, as if from a reservoir, and the interface energy includes what that gained; had the two crystals been their only source, with pure elements left over, the same cells would give 4.23 J/m², or less if those elements reacted in turn"]}, "run_times": ["structure search with the learned potential PET-MAD, 2 runs (263 to 276 atoms): 1,439 to 2,096 s each on 16 vCPUs (AMD EPYC).", "r²SCAN relaxation in our DFT code, 2 runs (263 to 276 atoms): 529 to 539 s each on 16 vCPUs (AMD EPYC, Intel Xeon).", "r²SCAN single point in our DFT code (263 atoms): 830 s on 16 vCPUs (AMD EPYC).", "r²SCAN single point in our DFT code (276 atoms): 215 s on 16 vCPUs (AMD EPYC)."]}